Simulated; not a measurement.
{"formula": "Ce(IO3)3", "space_group": "P2_1/c", "property": "Bader charges", "method": {"name": "r²SCAN, with Bader's analysis of the density", "program": "our DFT code", "known_error": "In our tests on over 100 crystals, our DFT code's and VASP's mean charges of an element differed by 0.01 e in the median, and by about 0.3 e at most, in perchlorates, where our DFT code's match a calculation with all the electrons."}, "notes": ["Sites are numbered by element in the order of the structure's list, and are given only where an element's atoms differ by 0.05 e or more.", "A Bader charge is not an oxidation state: in a salt it's usually smaller, and in an alloy it also counts how the atoms share the space.", "Our own script averages the atoms' charges, and gives any maximum of the density on a bond between two like atoms of a non-metal or metalloid to those atoms.", "The values leave out spin–orbit coupling.", "The remaining notes are on the crystal's structure and ground state.", "r²SCAN leaves the 4f electron of trivalent Ce at the Fermi level, which can make an insulator a metal. A partly filled 4f shell has several states in r²SCAN, and a calculation can end in one that is up to 0.1 eV per atom above the lowest.", "r²SCAN can choose the wrong magnetic order, or give one to a crystal that really has none."], "caution": "The crystal's structure or ground state is in some doubt; see the notes after the results.", "values": {"mean_charges_e": {"Ce": 2.29, "I": 2.72, "O": -1.16}, "charges_of_unlike_sites_e": {"I1": 2.73, "I2": 2.73, "I3": 2.68, "O1": -1.16, "O2": -1.18, "O3": -1.17, "O4": -1.21, "O5": -1.13, "O6": -1.13, "O7": -1.12, "O8": -1.16, "O9": -1.16}, "mean_basin_volumes_Å3": {"Ce": 17.3, "I": 16.5, "O": 15.3}}, "structure": {"cell": {"a": 8.904, "b": 5.999, "c": 16.895, "beta": 114.64}, "sites": [["Ce", "4e", 0.1388, 0.2341, 0.0993], ["I", "4e", 0.0703, 0.1871, 0.35], ["I", "4e", 0.3601, 0.6387, 0.5226], ["I", "4e", 0.415, 0.5929, 0.8008], ["O", "4e", 0.0613, 0.0488, 0.704], ["O", "4e", 0.0938, 0.0914, 0.4571], ["O", "4e", 0.0939, 0.6097, 0.6703], ["O", "4e", 0.136, 0.6002, 0.4908], ["O", "4e", 0.3321, 0.5912, 0.8822], ["O", "4e", 0.3419, 0.1802, 0.2549], ["O", "4e", 0.3595, 0.0854, 0.9476], ["O", "4e", 0.3724, 0.4968, 0.1331], ["O", "4e", 0.4042, 0.0273, 0.1197]], "relaxed_in": "r²SCAN", "starting_structure": "a measured one from the Crystallography Open Database"}, "ground_state": {"method": "r²SCAN", "program": "our DFT code", "energy_above_hull_meV_per_atom": 19, "magnetic_order": "ferromagnetic", "kind_of_order_is_decided_in_this_method": false}, "notes_on_the_results": {"notes": ["The remaining notes are on the crystal's structure and ground state.", "The magnetic order is undecided, since the lowest states are too close to rank with confidence.", "Beside the open 4f shell of trivalent Ce, the gap in r²SCAN usually opens at the 4f levels, and one of this size was typically a third of HSE06's in our tests."]}, "run_times": {"this_property": ["Our DFT code, r²SCAN single point with Bader charges, with its SCF unconverged (52 atoms, 60 k-points, spin-polarised): 14 min on 16 vCPUs (AMD EPYC).", "Our DFT code, r²SCAN single point with Bader charges (52 atoms, 60 k-points, spin-polarised): 11 min on 32 vCPUs (Intel Xeon).", "Together these used 9.6 vCPU-hours."]}}